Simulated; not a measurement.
{"formula": "La2Rh3Ir3B4", "space_group": "P2/m", "property": "electric field gradients and quadrupole couplings", "method": {"name": "r²SCAN", "program": "dft", "known_error": "These runs use's own PAW data, which differ from the ground state's."}, "notes": ["The gradients are for atoms at rest. Vzz is the tensor's principal value of largest size. A coupling is the size of eQVzz/h, for the isotope's tabulated quadrupole moment Q (Stone, IAEA, INDC(NDS)-0833, 2021). A site's number counts its element's sites in the structure's order.", "Spin–orbit coupling is left out, which can move the gradients at and beside Ir. In our tests it moved some heavy elements' by next to nothing, and Bi's in Bi₂Se₃ by over half."], "caution": "Some of these results are doubtful; see the notes after them.", "structure": {"cell": {"a": 5.532, "b": 3.122, "c": 9.565, "beta": 90.06}, "sites": [["La", "2m", 0.2485, 0, 0.7507], ["Rh", "1b", 0, 0.5, 0], ["Rh", "1e", 0.5, 0.5, 0], ["Rh", "1f", 0, 0.5, 0.5], ["Ir", "1h", 0.5, 0.5, 0.5], ["Ir", "2n", 0.2505, 0.5, 0.2494], ["B", "2m", 0.2501, 0, 0.0845], ["B", "2m", 0.2506, 0, 0.4167]], "relaxed_in": "r²SCAN", "starting_structure": "a guess, made by putting other elements into another crystal's structure, and relaxing or resizing it with learned potentials"}, "values": {"sites": {"La": {"Vzz_1e21_V_per_m2": 33.9, "asymmetry": 0.11, "isotope": "139La", "quadrupole_coupling_size_MHz": 169, "highest_NQR_line_MHz": 36.2}, "Rh1": {"Vzz_1e21_V_per_m2": -3.75, "asymmetry": 0.12}, "Rh2": {"Vzz_1e21_V_per_m2": -3.17, "asymmetry": 0.24}, "Rh3": {"Vzz_1e21_V_per_m2": -2.27, "asymmetry": 0.17}, "Ir1": {"Vzz_1e21_V_per_m2": -12.3, "asymmetry": 0.99, "isotope": "191Ir", "quadrupole_coupling_size_MHz": 243, "highest_NQR_line_MHz": 140}, "Ir2": {"Vzz_1e21_V_per_m2": -14.3, "asymmetry": 0.84, "Vzz_axis": "at 45° to its shortest bond (to B)", "isotope": "191Ir", "quadrupole_coupling_size_MHz": 282, "highest_NQR_line_MHz": 157}, "B1": {"Vzz_1e21_V_per_m2": -0.22, "asymmetry": 0.64, "isotope": "11B", "quadrupole_coupling_size_MHz": 0.221, "highest_NQR_line_MHz": 0.118}, "B2": {"Vzz_1e21_V_per_m2": -0.2, "asymmetry": 0.6, "isotope": "11B", "quadrupole_coupling_size_MHz": 0.195, "highest_NQR_line_MHz": 0.103}}}, "ground_state": {"method": "r²SCAN", "program": "dft", "energy_above_hull_meV_per_atom": 47, "magnetic_order": "none"}, "notes_on_the_results": {"notes": ["By Löwdin's projections in the DFT code, Ir1's d orbitals hold 7.83 electrons, and dxy + dx²−y² − (dxz + dyz)/2 − dz² is +0.26, with z along the axis of Vzz; Ir2's d orbitals hold 7.83 electrons, and dxy + dx²−y² − (dxz + dyz)/2 − dz² is +0.26, with z along the axis of Vzz. These counts move charge from anions to cations, so they compare only between sites with like neighbours, and to about 0.03 electron. A positive imbalance makes Vzz more positive, but uneven p orbitals, which aren't counted, often outweigh it.", "The gradient at Ir1 and Ir2 is less sure than the known error says.", "At La, Rh1, Rh2, Rh3, B1 and B2, a coarser mesh of k-points may change the gradient by up to a quarter, or by 0.04 × 10²¹ V/m² where it is small.", "Where the asymmetry is near 1, Vzz's sign and axis say little."]}, "run_times": {"this_property": ["r²SCAN single point with electric field gradients (12 atoms, 1,120 k-points): 1.9 min on 4 vCPUs (Intel Xeon).", "r²SCAN single point with electric field gradients on a coarser k-mesh as a check (12 atoms, 546 k-points): 44 s on 4 vCPUs (Intel Xeon).", "r²SCAN single point (12 atoms, 546 k-points): 11 s on 16 vCPUs (AMD EPYC).", "Together these used 13 vCPU-minutes."]}}